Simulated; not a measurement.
{"formula": "MoIr2", "space_group": "Pnma", "property": "Bader charges", "method": {"name": "r²SCAN, with Bader's analysis of the density", "program": "our DFT code", "known_error": "In our tests on over 100 crystals, our DFT code's and VASP's mean charges of an element differed by 0.01 e in the median, and by about 0.3 e at most, in perchlorates, where our DFT code's match a calculation with all the electrons."}, "notes": ["A Bader charge is not an oxidation state: in a salt it's usually smaller, and in an alloy it also counts how the atoms share the space.", "Our own script averages the atoms' charges, and gives any maximum of the density on a bond between two like atoms of a non-metal or metalloid to those atoms.", "Electrons between the atoms, as in an electride, count as an atom's unless the density has a maximum there.", "The values leave out spin–orbit coupling."], "values": {"mean_charges_e": {"Mo": 1.06, "Ir": -0.53}, "mean_basin_volumes_Å3": {"Mo": 12.0, "Ir": 15.8}}, "structure": {"cell": {"a": 4.782, "b": 4.375, "c": 8.335}, "sites": [["Mo", "4c", 0.1695, 0.25, 0.1579], ["Ir", "4c", 0.1597, 0.25, 0.829], ["Ir", "4c", 0.1662, 0.25, 0.4947]], "relaxed_in": "r²SCAN", "starting_structure": "a calculated one from the Alexandria database"}, "ground_state": {"method": "r²SCAN", "program": "our DFT code", "energy_above_hull_meV_per_atom": 0, "magnetic_order": "none"}, "run_times": {"this_property": ["Our DFT code, r²SCAN single point with Bader charges (12 atoms, 540 k-points): 15 s on 16 vCPUs (AMD EPYC)."]}}